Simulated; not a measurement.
{"formula": "Li2RaZn2Ge2", "space_group": "R-3m", "property": "relaxed structure and formation energy", "method": {"name": "r²SCAN", "program": "dft", "known_error": "On alloys and other crystals with few anions or none in our tests, it missed measured formation enthalpies by 0.05 eV per atom and volumes by 1.5% on average."}, "notes": ["A learned potential took the relaxation's first steps, and DFT finished it. No distortion of lower symmetry was looked for, except any that an order of spins or orbitals brings, so the crystal may be unstable against one.", "The values with spin–orbit coupling rest on a further run, with no atom moved. All the others leave it out.", "The hull is built from a list of measured and predicted phases of these elements, in the same method. Most of those were relaxed by a learned potential and then loosely by DFT, which in a few left the potential's cell as it was.", "The states at the Fermi level are averaged over about 0.1 eV.", "The formation energy is relative to bcc Li, bcc Ra, hcp Zn and diamond Ge.", "Our list of phases has no other structure of this formula, so none was compared.", "Nearly all the compounds of Ra from which the hull is built are copies of like elements' compounds, so a missing competing phase is likelier than usual.", "Radium has no stable isotope, so this crystal is radioactive."], "values": {"formation_energy_eV_per_atom": -0.437, "energy_above_hull_meV_per_atom": 0, "cohesive_energy_eV_per_atom": 2.63, "band_gap_eV": 0.0, "states_at_fermi_level_per_eV_per_atom": 0.23, "unenhanced_sommerfeld_coefficient_mJ_per_K2_per_mol_of_atoms": 0.55, "density_g_per_cm3": 5.74, "volume_Å3_per_atom": 21.32, "magnetic_order": "none", "formation_energy_with_spin_orbit_eV_per_atom": -0.439, "band_gap_with_spin_orbit_eV": 0.0, "states_at_fermi_level_with_spin_orbit_per_eV_per_atom": 0.24, "dimensions_of_bonding": 3, "is_polar": false, "nearest_neighbours_Å": {"Zn–Ge": 2.54, "Li–Zn": 2.73, "Ra–Ge": 3.54}, "neighbours": {"Li": "3 Zn at 2.73 Å, 4 Ge (1 at 2.73 and 3 at 2.86 Å), 3 Li at 2.87 Å and 1 Ra at 3.84 Å [3 more Zn at 3.50 Å]", "Ra": "6 Ge at 3.54 Å, 6 Zn at 3.76 Å, 2 Li at 3.84 Å and 6 Ra at 4.36 Å", "Zn": "3 Ge at 2.54 Å, 3 Li at 2.73 Å, 1 Zn at 3.47 Å and 3 Ra at 3.76 Å [3 more Li at 3.50 Å]", "Ge": "3 Zn at 2.54 Å, 4 Li (1 at 2.73 and 3 at 2.86 Å) and 3 Ra at 3.54 Å"}, "lowest_mixture_of_other_formulas": [{"formula": "Li2ZnGe", "space_group": "P-3m1", "share_of_atoms": 0.571, "formation_energy_eV_per_atom": -0.386, "structure_is_from": "the Materials Project"}, {"formula": "RaZnGe", "space_group": "P-6m2", "share_of_atoms": 0.429, "formation_energy_eV_per_atom": -0.479, "structure_is_by_analogy": true}], "energy_above_that_mixture_meV_per_atom": -12}, "structure": {"cell": {"a": 4.361, "c": 27.192}, "sites": [["Li", "6c", 0, 0, 0.1413], ["Ra", "3a", 0, 0, 0], ["Zn", "6c", 0, 0, 0.4361], ["Ge", "6c", 0, 0, 0.2417]], "relaxed_in": "r²SCAN", "before_relaxation": {"source": "a guess, made by putting other elements into another crystal's structure, with its cell estimated from like compounds, by learned potentials and a fit to DFT's volumes", "space_group": "R-3m", "cell": {"a": 4.336, "c": 27.139}, "sites": [["Li", "6c", 0, 0, 0.1424], ["Ra", "3a", 0, 0, 0], ["Zn", "6c", 0, 0, 0.4402], ["Ge", "6c", 0, 0, 0.2416]]}}, "notes_on_the_results": {"notes": ["The relaxed crystal is itself among the listed phases, one built by analogy with a form of Li₂BaZn₂Ge₂.", "No moments survive from a start with parallel spins.", "Its electrons could fill whole bands, but these overlap the next by at least 0.74 eV."]}, "run_times": {"relaxation_and_ground_state": ["The learned potential PET-MAD, first guess at the structure, which DFT may not use (7 atoms): 10 s on 4 vCPUs (AMD EPYC).", "r²SCAN single point, 4 runs (7 atoms): from 14 s (256 k-points, light settings) to 36 s (256 k-points, spin-polarised, light settings) on 4 vCPUs, summing to 1.8 min.", "r²SCAN relaxation (7 atoms, 338 k-points, 6 steps): 28 s on 16 vCPUs (Intel Xeon).", "r²SCAN single point with band energies (7 atoms, 392 k-points, bands at 156 k-points): 34 s on 4 vCPUs (AMD EPYC).", "r²SCAN single point with density of states (7 atoms, 196 k-points, 1,568-point k-mesh for the density of states): 26 s on 4 vCPUs (AMD EPYC).", "r²SCAN+SOC single point with density of states (7 atoms, 196 k-points, 1,568-point k-mesh for the density of states): 37 s on 16 vCPUs (AMD EPYC).", "Together these used 29 vCPU-minutes."]}}